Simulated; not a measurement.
{"formula": "Rb2CuCl4", "space_group": "Cmce", "property": "effective masses", "method": {"name": "r²SCAN+rVV10 without spin–orbit coupling or phonons, as the bare bands' conductivity masses, averaged over each edge's carriers at 300 K", "program": "The DFT code and BoltzTraP2 26.3.1", "known_error": "We have no test on magnets, whose masses depend strongly on the functional."}, "notes": ["A carrier's mass is the harmonic mean over directions.", "The distance to the next band is the least at one k-point, among the states within 0.1 eV of the edge.", "A density-of-states mass is that of one band with both spins which would hold as many carriers.", "The moments are held in their order, which a real crystal may have lost at 300 K. Another order, even of nearly the same energy, can halve or double a heavy mass.", "Values are capped at 50 mₑ. A heavier mass is only rough, and the interpolation's noise can make it far too light.", "Coordinates of k are in the reciprocal axes of the conventional cell.", "The remaining notes are on the crystal's structure and ground state.", "Without a U, the gap in r²SCAN+rVV10 of a compound with moments on an open d shell can be several times too narrow.", "r²SCAN+rVV10 can choose the wrong magnetic order, or give one to a crystal that really has none."], "caution": "Some of these results are doubtful; see the notes after them.", "values": {"electron_mass_mₑ": 2.5, "electron_masses_by_direction_mₑ": {"along c": 1.6, "along b": 2.2, "along a": 7.2}, "electron_density_of_states_mass_mₑ": 5.5, "effective_density_of_conduction_states_at_300_K_per_cm3": 3.2e+20, "conduction_bottom_at": "near k = (0, 0.53, 0)", "distance_to_the_next_conduction_band_of_its_spin_eV": 0.0, "distance_to_the_conduction_bottom_of_the_other_spin_eV": 3.53, "hole_mass_mₑ": 0.99, "hole_masses_by_direction_mₑ": {"along c": 0.66, "along b": 0.66, "along a": "over 50"}, "hole_density_of_states_mass_mₑ": 1.3, "effective_density_of_valence_states_at_300_K_per_cm3": 3.9e+19, "valence_top_at": "zone-boundary point k = (1, 0, 0)", "distance_to_the_next_valence_band_of_its_spin_eV": 0.37, "distance_to_the_valence_top_of_the_other_spin_eV": 0.46}, "structure": {"cell": {"a": 15.575, "b": 7.033, "c": 7.034}, "sites": [["Rb", "8d", 0.3603, 0, 0], ["Cu", "4a", 0, 0, 0], ["Cl", "8d", 0.1518, 0, 0], ["Cl", "8f", 0, 0.2285, 0.2285]], "relaxed_in": "r²SCAN+rVV10", "starting_structure": "a measured one from the Crystallography Open Database"}, "ground_state": {"method": "r²SCAN+rVV10", "program": "dft", "energy_above_hull_meV_per_atom": 0, "magnetic_order": "ferromagnetic", "kind_of_order_is_decided_in_this_method": false}, "notes_on_the_results": {"notes": ["Holes, whose edge lies at the zone-boundary point k = (1, 0, 0): 0.66 mₑ along c, 0.66 along b and 240 along a, with a harmonic mean of 0.99. Their density-of-states mass, that of one band with both spins which would hold as many carriers as all their valleys do, is 1.33 mₑ. At the edge's own wavevector, the next band of its spin lies 0.46 eV lower. Among the states within 0.1 eV of the edge, that vertical distance falls to about 0.37 eV. The other spin's edge lies about 0.46 eV lower.", "The gap of these bands, 0.67 eV, is well under HSE06's, 2.46, but HSE06 can overstate the gaps of such compounds, so either may be the nearer.", "The remaining notes are on the crystal's structure and ground state.", "The magnetic order is undecided, since the lowest states are too close to rank with confidence."]}, "run_times": {"this_property": ["r²SCAN+rVV10 single point with band energies, 7 runs (14 atoms, 120 k-points, spin-polarised): from 10 s (bands at 1 k-point) to 53 s (bands at 320 k-points) on 16 vCPUs (AMD EPYC), summing to 3.0 min.", "BoltzTraP2, band interpolation and Boltzmann transport (14 atoms, 5 bands, 631 irreducible k-points): 10 s on 4 vCPUs (AMD EPYC).", "Together these used 49 vCPU-minutes."]}}